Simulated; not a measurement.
{"formula": "PbPtTiO6", "space_group": "P-31c", "property": "effective masses", "method": {"name": "r²SCAN without spin–orbit coupling or phonons, as the bare bands' conductivity masses, averaged over each edge's carriers at 300 K", "program": "The DFT code and BoltzTraP2 26.3.1"}, "notes": ["A carrier's mass is the harmonic mean over directions.", "The distance to the next band is the least at one k-point, among the states within 0.1 eV of the edge.", "Coordinates of k are in the reciprocal axes of the conventional cell."], "caution": "Some of these results are doubtful; see the notes after them.", "values": {"electron_mass_mₑ": 0.62, "electron_masses_by_direction_mₑ": {"in the ab plane": 0.67, "along c": 0.53}, "electron_density_of_states_mass_mₑ": 0.93, "effective_density_of_conduction_states_at_300_K_per_cm3": 2.2e+19, "conduction_bottom_at": "near k = (0.67, −0.33, 0.27)", "distance_to_the_next_conduction_band_eV": 0.67, "hole_mass_mₑ": 2.8, "hole_masses_by_direction_mₑ": {"in the ab plane": 5.0, "along c": 1.5}, "hole_density_of_states_mass_mₑ": 8.4, "effective_density_of_valence_states_at_300_K_per_cm3": 6.1e+20, "valence_top_at": "near k = (0.5, −0.24, 0.45)", "distance_to_the_next_valence_band_eV": 0.0}, "structure": {"cell": {"a": 5.106, "c": 9.405}, "sites": [["Pb", "2b", 0, 0, 0], ["Pt", "2c", "1/3", "2/3", 0.25], ["Ti", "2d", "2/3", "1/3", 0.25], ["O", "12i", 0.0072, 0.3581, 0.6339]], "relaxed_in": "r²SCAN", "starting_structure": "a calculated one from the Alexandria database"}, "ground_state": {"method": "r²SCAN", "program": "dft", "energy_above_hull_meV_per_atom": 66, "magnetic_order": "none"}, "notes_on_the_results": {"notes": ["The gap of these bands, 0.65 eV, is well under HSE06's with spin–orbit coupling, 1.68, so their edges may be other states than the real ones, or have other shapes.", "The remaining notes are on the crystal's structure and ground state.", "In our tests on compounds of Rh, Ir, Pd, Pt or Au with oxygen or a halogen, so narrow a gap in r²SCAN was typically 45 to 65% narrower than HSE06's, which may itself be too wide."], "on_the_method": {"known_error": "These bands' gap is far from HSE06's, which our tests don't cover, and a light band's mass can then be off by a factor of two or more."}}, "run_times": {"this_property": ["r²SCAN single point with band energies, 5 runs (18 atoms, 144 k-points): from 11 s (bands at 222 k-points) to 26 s (bands at 320 k-points) on 16 vCPUs (Intel Xeon), summing to 79 s.", "r²SCAN single point with band energies, 2 runs (18 atoms, 144 k-points): 16 s (bands at 7 k-points) and 16 s (bands at 2 k-points) on 4 vCPUs (Intel Xeon).", "BoltzTraP2, band interpolation and Boltzmann transport (18 atoms, 5 bands, 387 irreducible k-points): 32 s on 4 vCPUs (AMD EPYC).", "Together these used 25 vCPU-minutes."]}}